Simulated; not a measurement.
{"material": "amorphous Si₇₀B₁₅La₁₅ oxide", "family": "silicate glasses and oxynitrides", "design": {"base": "Si", "second": "B", "second_percent": 15, "third": "La", "third_percent": 15, "fourth": null, "fourth_percent": 0, "nitrogen": 0}, "nominal_atomic_percent": {"B": 5.26, "La": 5.26, "O": 64.91, "Si": 24.56}, "method": "One cell of this glass, which learned potentials quenched from the melt and DFT then relaxed. One cell's values scatter about the glass's. Springs kept the hot anions from pairing. So fast a quench leaves more disorder than a real glass has, and the composition may really crystallise or unmix. VASP then calculated the cells in r²SCAN+rVV10 at one k-point, without spin. A cell counts as relaxed if no force is over 0.15 eV/Å. A learned potential proposes how the ions follow a strain or a field, and directions in which it slides are pinned. That can leave one cell's modulus a fifth too high. The moduli are Voigt's averages, an upper bound. Neighbours are counted within 1.32 times the cation's usual distance to its three nearest anions, and their means are over the cations. The mean bond length averages each kind of bond's median. The formation energy is from the elements' crystals and molecules, whose runs had their own cutoff and k-meshes, with no correction. The electrons' responses are plain r²SCAN's. The spectrum is of independent electrons on a finer mesh, with the empty bands raised by HSE06's shift. Tauc's line is fitted where α is 30,000 to 200,000 per cm, and no gap is given where it ends well below the cells' lowest transitions. The index is at 633 nm, from ε∞ in a finite field, with that spectrum's dispersion.", "check_against_measurements": {"summary": "Against measurements on dense films and bulk glasses of oxides and oxynitrides, this method's mean error, and its root-mean-square error in a change, were: density 1% low and 5% (45 cases); Young's modulus 18% low and 21% (29 cases); index 1% high and 3% (34 cases); dielectric constant κ 3% low and 37% (76 cases); Tauc gap 13% low and 23% (31 cases, and 1 with no value). Over amorphous materials of all sorts, they were 1% high and 2% for 50 bond lengths, and 1% high and 13% for 53 coordination numbers. No formation energy or thermal conductivity was compared.", "properties": {"density": {"bar": "met", "least_change_taken_as_resolved": "12%"}, "Young's modulus": {"bar": "missed, with an error in a change of 21% (23% among films), against a bar of 11% and 64% for predicting no change", "least_change_taken_as_resolved": "26%"}, "refractive index": {"bar": "missed, with an error in a change of 4.1% among films, against a bar of 3.5% and 19% for predicting no change", "least_change_taken_as_resolved": "7%"}, "dielectric constant κ": {"bar": "missed, with an error in a change of 37% (45% among films), against a bar of 15% and 90% for predicting no change", "least_change_taken_as_resolved": "57%"}, "Tauc gap": {"bar": "missed, with an error in a change of 23%, against a bar of 9% and 39% for predicting no change", "least_change_taken_as_resolved": "26%"}, "mean bond length": {"bar": "missed, with an error in a change of 2.7% among films, against a bar of 2% and 22% for predicting no change", "least_change_taken_as_resolved": "4%"}, "mean coordination number": {"bar": "missed, with an error in a change of 13% (15% among films), against a bar of 10% and 69% for predicting no change", "least_change_taken_as_resolved": "17%"}}}, "caution": "Some of these results are doubtful; see the notes after them.", "atoms_in_the_cell": {"B": 6, "La": 6, "O": 66, "Si": 24}, "density_g_per_cm3": 2.908, "youngs_modulus_gpa": 53.365, "mean_coordination": 4.167, "mean_bond_length_angstrom": 1.795, "formation_energy_ev_per_atom": -3.039, "bulk_modulus_gpa": 39.153, "shear_modulus_gpa": 20.963, "failures": [], "structure_from_the_learned_potential": {"cubic_cell_side_angstrom": 11.423, "positions_angstrom": {"B": [[10.234, 5.085, 2.156], [3.725, 0.268, 10.588], [0.832, 1.784, 3.459], [6.347, 3.364, 11.351], [2.819, 7.489, 1.167], [0.249, 4.076, 3.899]], "La": [[4.554, 8.087, 9.603], [6.888, 5.939, 2.101], [1.203, 5.88, 7.875], [0.974, 9.543, 6.408], [8.329, 4.732, 5.161], [5.751, 4.511, 8.407]], "O": [[6.187, 5.387, 6.027], [0.729, 1.997, 11.332], [4.512, 0.108, 6.768], [9.034, 1.984, 8.522], [3.303, 9.401, 7.933], [3.252, 1.387, 11.196], [10.614, 4.072, 8.298], [2.856, 6.189, 0.839], [3.238, 4.708, 7.483], [8.673, 0.528, 4.45], [9.086, 5.105, 2.829], [6.556, 9.51, 3.741], [0.228, 8.418, 8.278], [11.378, 1.663, 7.523], [6.575, 1.507, 7.809], [4.089, 6.848, 5.467], [5.892, 10.05, 1.345], [2.027, 0.157, 7.545], [1.156, 9.733, 3.451], [10.018, 6.502, 8.061], [10.391, 7.429, 10.432], [6.358, 8.17, 5.99], [10.744, 10.751, 5.71], [6.22, 1.088, 5.198], [8.48, 11.336, 6.956], [1.368, 11.245, 1.275], [2.311, 6.378, 9.728], [7.528, 2.993, 3.968], [10.476, 5.698, 0.946], [7.804, 11.237, 9.441], [3.873, 10.491, 11.234], [4.835, 5.851, 3.089], [3.481, 4.287, 4.85], [11.374, 1.645, 2.427], [0.187, 5.076, 4.881], [2.196, 2.55, 6.445], [3.523, 10.482, 2.508], [8.128, 6.952, 0.502], [9.002, 8.928, 8.676], [1.096, 7.231, 5.915], [9.07, 5.207, 10.207], [6.018, 2.95, 10.204], [5.223, 6.819, 7.896], [7.742, 7.087, 4.074], [10.284, 0.141, 0.578], [2.584, 3.957, 10.974], [6.684, 3.8, 1.049], [8.042, 4.725, 7.818], [0.765, 2.872, 4.257], [1.983, 2.354, 9.049], [4.685, 5.647, 10.385], [1.821, 0.833, 3.69], [9.597, 3.033, 6.07], [11.394, 7.428, 3.505], [4.768, 2.789, 6.678], [4.014, 0.271, 9.264], [8.848, 9.6, 11.113], [10.698, 9.142, 1.585], [11.348, 4.382, 2.632], [8.64, 9.345, 5.259], [1.672, 8.126, 1.51], [3.985, 8.259, 0.996], [8.462, 10.281, 2.124], [6.722, 0.663, 2.762], [6.559, 8.952, 9.805], [2.283, 6.277, 3.717]], "Si": [[7.36, 8.486, 4.742], [7.991, 0.797, 8.192], [0.895, 6.515, 4.489], [2.138, 2.456, 10.652], [7.349, 1.429, 4.073], [9.34, 5.101, 8.632], [3.138, 5.485, 10.82], [6.923, 10.504, 2.524], [10.108, 2.672, 7.507], [9.152, 10.864, 5.561], [9.463, 6.383, 11.303], [4.314, 9.854, 1.244], [0.193, 0.925, 0.998], [1.996, 10.95, 2.738], [0.466, 8.571, 2.476], [10.251, 7.934, 8.895], [3.771, 5.802, 4.24], [3.4, 3.627, 6.307], [9.571, 10.146, 0.985], [5.534, 1.344, 6.586], [1.532, 1.715, 7.64], [3.534, 10.966, 7.905], [7.983, 9.65, 9.755], [5.501, 6.826, 6.296]]}}, "structure_relaxed_by_dft": {"cubic_cell_side_angstrom": 11.449, "positions_angstrom": {"B": [[10.276, 5.12, 2.191], [3.733, 0.269, 10.614], [0.839, 1.785, 3.48], [6.376, 3.376, 11.386], [2.794, 7.5, 1.163], [0.278, 4.088, 3.938]], "La": [[4.552, 8.101, 9.632], [6.945, 5.962, 2.112], [1.188, 5.883, 7.874], [0.968, 9.585, 6.433], [8.334, 4.736, 5.185], [5.746, 4.529, 8.422]], "O": [[6.215, 5.416, 6.058], [0.715, 1.976, 11.349], [4.526, 0.125, 6.789], [9.077, 1.971, 8.525], [3.331, 9.427, 7.966], [3.251, 1.392, 11.211], [10.643, 4.076, 8.309], [2.83, 6.202, 0.822], [3.228, 4.718, 7.473], [8.687, 0.538, 4.447], [9.119, 5.129, 2.862], [6.541, 9.561, 3.773], [0.203, 8.446, 8.281], [11.422, 1.68, 7.501], [6.61, 1.512, 7.808], [4.134, 6.871, 5.437], [5.884, 10.068, 1.36], [2.042, 0.153, 7.582], [1.145, 9.739, 3.457], [10.03, 6.508, 8.092], [10.424, 7.454, 10.457], [6.377, 8.205, 6.023], [10.777, 10.782, 5.678], [6.238, 1.088, 5.204], [8.523, 11.362, 6.956], [1.353, 11.262, 1.287], [2.288, 6.364, 9.736], [7.53, 3.01, 3.987], [10.517, 5.753, 0.988], [7.822, 11.25, 9.438], [3.871, 10.518, 11.265], [4.865, 5.85, 3.064], [3.509, 4.302, 4.847], [11.415, 1.662, 2.436], [0.254, 5.092, 4.927], [2.245, 2.522, 6.447], [3.517, 10.496, 2.516], [8.15, 6.956, 0.466], [8.998, 8.924, 8.704], [1.137, 7.268, 5.924], [9.165, 5.193, 10.255], [6.07, 2.978, 10.227], [5.207, 6.841, 7.909], [7.722, 7.126, 4.083], [10.286, 0.134, 0.617], [2.563, 3.953, 11.007], [6.689, 3.828, 1.06], [8.056, 4.726, 7.875], [0.782, 2.874, 4.284], [1.98, 2.359, 9.064], [4.668, 5.635, 10.402], [1.821, 0.82, 3.706], [9.628, 3.065, 6.079], [11.43, 7.423, 3.517], [4.802, 2.811, 6.682], [4.042, 0.269, 9.291], [8.862, 9.626, 11.139], [10.694, 9.152, 1.608], [11.383, 4.416, 2.679], [8.651, 9.381, 5.255], [1.649, 8.14, 1.506], [3.96, 8.279, 0.99], [8.448, 10.274, 2.131], [6.731, 0.673, 2.761], [6.556, 8.977, 9.842], [2.314, 6.301, 3.712]], "Si": [[7.359, 8.531, 4.759], [8.023, 0.789, 8.196], [0.934, 6.538, 4.501], [2.122, 2.45, 10.675], [7.362, 1.439, 4.074], [9.372, 5.1, 8.67], [3.116, 5.48, 10.837], [6.915, 10.534, 2.536], [10.143, 2.675, 7.512], [9.181, 10.897, 5.551], [9.514, 6.397, 11.334], [4.305, 9.871, 1.246], [0.178, 0.921, 1.011], [1.986, 10.963, 2.75], [0.448, 8.577, 2.481], [10.263, 7.948, 8.917], [3.804, 5.811, 4.222], [3.419, 3.633, 6.302], [9.57, 10.159, 1.0], [5.556, 1.355, 6.594], [1.549, 1.718, 7.647], [3.558, 10.998, 7.931], [7.989, 9.666, 9.782], [5.517, 6.857, 6.311]]}}, "notes_on_the_results": {"known_limit": "Over the 6 cells of amorphous Si₇₀B₁₅La₁₅ oxide, 2 of the 31 B atoms have only two neighbours. The learned potential's fast quench often leaves such atoms, so boron's coordination here, and the properties that depend on it, needn't be a real glass's."}, "run_times": ["melt and quench on the learned potential PET-MAD-S 1.6 (with VASP's single points, to correct its pressure), 6 runs (97 to 102 atoms): 3,714 to 5,139 s each on 4 vCPUs (AMD EPYC, Intel Xeon).", "r²SCAN+rVV10 relaxation in VASP, 6 runs (97 to 102 atoms): 290 to 1,336 s each on 16 vCPUs (AMD EPYC, Intel Xeon).", "r²SCAN response to a field in VASP, 4 runs (97 atoms): 1,039 to 1,131 s each on 16 vCPUs (Intel Xeon).", "r²SCAN response to a field in VASP (again, by damped steps, as the Born charges had missed their sum rule), 2 runs (97 atoms): 2,833 to 3,652 s each on 16 vCPUs (AMD EPYC).", "r²SCAN+rVV10 force constants in VASP, 4 runs (97 atoms): 904 to 1,131 s each on 16 vCPUs (AMD EPYC, Intel Xeon).", "r²SCAN+rVV10 elastic constants in VASP, 6 runs (97 to 102 atoms): 702 to 2,259 s each on 16 vCPUs (AMD EPYC, Intel Xeon).", "HSE06 levels in VASP, 4 runs (97 atoms): 181 to 256 s each on 16 vCPUs (AMD EPYC, Intel Xeon).", "r²SCAN optical spectrum in VASP, 4 runs (97 atoms): 443 to 765 s each on 16 vCPUs (AMD EPYC, Intel Xeon)."]}